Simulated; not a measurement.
{"formula": "Fr2MnBr4", "space_group": "P2_1/m", "property": "magnetic ground state among collinear orders", "method": {"name": "r²SCAN+U+rVV10 (U = 1.7 eV on Mn)", "program": "dft", "known_error": "On oxides and halides with a U in our tests, it told rightly whether a magnet has a net moment or is an antiferromagnet in 158 of 184, missed measured ordered moments by 0.3 μB on average, and gave an order to 10 of 11 that really have none."}, "notes": ["The moments are spins alone, and a site's is that within a sphere whose radius is about 0.4 of its atom's shortest bond.", "The values with spin–orbit coupling rest on a further run, with no atom moved and the spins started along c. All the others leave it out.", "Nearly all the compounds of Fr from which the hull is built are copies of like elements' compounds, so a missing competing phase is likelier than usual.", "In our tests on five chlorides and bromides, the gap in r²SCAN with a U was up to 1.5 eV too narrow."], "caution": "Some of these results are doubtful; see the notes after them.", "structure": {"cell": {"a": 7.316, "b": 7.673, "c": 10.52, "beta": 110.83}, "sites": [["Fr", "2e", 0.1531, 0.25, 0.3955], ["Fr", "2e", 0.3051, 0.25, 0.9725], ["Mn", "2e", 0.6688, 0.25, 0.7669], ["Br", "2e", 0.8368, 0.25, 0.0247], ["Br", "2e", 0.9082, 0.25, 0.648], ["Br", "4f", 0.4492, 0.509, 0.7058]], "relaxed_in": "r²SCAN+U+rVV10 (U = 1.7 eV on Mn)", "starting_structure": "a guess, made by putting other elements into another crystal's structure, with its cell estimated from like compounds, by learned potentials and a fit to DFT's volumes"}, "values": {"magnetic_order": "antiferromagnetic", "kind_of_order_is_decided_in_this_method": false, "net_moment_μB_per_formula_unit": 0.0, "site_moments_μB": {"Mn": [4.39, -4.39]}, "with_spin_orbit": {"sizes_of_spin_moments_μB": {"Mn": 4.39}}, "without_it_on_the_same_k_points": {"sizes_of_spin_moments_μB": {"Mn": 4.39}}, "list_of_orders": [{"order": "the ground state's order (spins opposed in half of the Mn–Mn pairs at 6.52 Å, half at 6.74 Å and 3/4 at 7.31 Å)", "energy_meV_per_magnetic_atom": -0.5}, {"order": "spins opposed in half of the Mn–Mn pairs at 6.52 Å, half at 6.74 Å and 1/4 at 7.31 Å", "energy_meV_per_magnetic_atom": -0.5}, {"order": "spins opposed in none of the Mn–Mn pairs at 6.52 Å, none at 6.74 Å and all at 7.31 Å", "energy_meV_per_magnetic_atom": -0.3}, {"order": "spins opposed in all of the Mn–Mn pairs at 6.52 Å, none at 6.74 Å and all at 7.31 Å", "energy_meV_per_magnetic_atom": -0.2}, {"order": "parallel spins", "energy_meV_per_magnetic_atom": 0}]}, "ground_state": {"method": "r²SCAN+U+rVV10", "program": "dft", "energy_above_hull_meV_per_atom": 29}, "notes_on_the_results": {"notes": ["By their coarse meshes of k-points, the list's energies can be several meV off.", "The lowest orders that were compared lie within 1 meV per magnetic atom of each other, so in this method the crystal would order only below about 10 K, if at all, unless other pairs of spins couple more strongly.", "Another structure of this formula, one built by analogy in space group I4/mmm, lies 13 meV per atom below the crystal.", "The magnetic order is undecided, since the lowest states are too close to rank with confidence. One of them has a net moment of 5.0 μB per formula unit, and the values are for another. Spins are opposed in half of the Mn–Mn pairs at 6.52 Å and in half at 6.74 Å. The spins form (1 1 −1) layers 1.6 to 3.6 Å apart, two up and two down. With its spins parallel, the net moment is 5.00 μB per formula unit, which counts the spin outside the spheres too.", "This is the lowest state found from 15 collinear starts. The list's distances and energies, per Mn, are from rougher runs with fewer k-points, on the structure relaxed from parallel spins. With the full k-points, and relaxed only where that promised a gain, this state lies 0.5 meV per Mn below parallel spins. Relaxing this order promised next to no gain, so its structure is the one to which the parallel start relaxed. The gap depends on the order: in r²SCAN+U+rVV10 and on the same k-points, another state, with a net moment of 5.0 μB per formula unit, has a gap that is 0.36 eV narrower. The list leaves out further states, from −0.2 up."]}}